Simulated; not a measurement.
{"formula": "Cu2Ga2SeS3", "space_group": "C2", "property": "point defect", "of": {"defect": "Cu vacancy"}, "method": {"name": "r²SCAN supercell at one k-point, searched from several starting structures in PBEsol, corrected for its size, and set against HSE06's band edges", "program": "VASP 6.6.1, with our DFT code for the band edges and the permittivity, and pydefect 0.10.1 for the correction", "known_error": "This sort of defect wasn't checked systematically, but donors' levels deeper than 0.1 eV were 0.4 eV from measured ones on average, and anion vacancies' 0.6 eV; formation energies were 0.5 eV off for Schottky and Frenkel pairs, nearly all in halides, and a like calculation of neutral oxygen vacancies was 0.8 eV off."}, "notes": ["Charges from +1 to −1 were calculated, in a supercell of 48 atoms whose images lie 10.0 Å apart. There, at one mean-value k-point, away from Γ, VASP relaxed six defect structures with PBEsol, and then, with r²SCAN, the best at each charge that the defect held. A relaxation stops, often at its first step in the second functional, once it is predicted to gain under 4 meV more in the first or 8 meV in the second, and that gain is counted. One that runs out of steps may have up to 50 meV left. The size correction (after Kumagai and Oba) uses a static permittivity of 9.9 to 10.7 by axis.", "The remaining notes are on the crystal's structure and ground state.", "r²SCAN puts Cu's and Ag's filled d levels too high, so such a compound's gap is typically 0.6 to 1.1 eV too narrow, and can close."], "structure": {"cell": {"a": 11.926, "b": 5.38, "c": 5.397, "beta": 116.67}, "sites": [["Cu", "4c", 0.1324, 0, 0.8679], ["Ga", "4c", 0.1267, 0.4804, 0.3825], ["Se", "2a", 0, 0.7444, 0], ["S", "2b", 0, 0.2353, 0.5], ["S", "4c", 0.2498, 0.2355, 0.2522]], "relaxed_in": "r²SCAN", "starting_structure": "a calculated one from the Open Quantum Materials Database"}, "values": {"host_band_gap_eV": 1.93, "stable_charges": [0, -1], "transition_levels": [{"charges": "0/-1", "above_valence_band_eV": 0.07, "below_conduction_band_eV": 1.86, "kind": "shallow acceptor"}], "formation_energy_with_fermi_level_at_valence_band_top_eV": {"0": 0.68, "-1": 0.75}, "formation_energy_with_fermi_level_in_mid_gap_eV": -0.22, "growth_for_these_energies": {"favours_the_defect": "most", "chemical_potentials_from_elements_at_0_K_eV": {"Cu": -0.54}, "in_equilibrium_with": ["elemental Se", "solid CuGaSe₂ from the Materials Project", "solid Ga₂Se₃ from the Materials Project"]}, "opposite_growth": {"chemical_potentials_from_elements_at_0_K_eV": {"Cu": 0.0}, "in_equilibrium_with": ["elemental Cu"], "adds_to_formation_energy_eV": 0.54}}, "ground_state": {"method": "r²SCAN", "program": "our DFT code", "energy_above_hull_meV_per_atom": 5, "magnetic_order": "none"}, "notes_on_the_results": {"notes": ["Aligned by the mean electrostatic potential, HSE06's valence-band top lies 0.67 eV below r²SCAN's, and its conduction-band bottom 0.19 eV above r²SCAN's, whose gap is 1.07 eV with the supercell's settings. Unless it is said below, a deep level stays put while those edges move, so its depth changes by that edge's shift.", "The level (0/−1) is shallow: no deeper state of its hole was found by a search that began in PBEsol, and a hydrogen-like model with a calculated band mass of 0.53 free-electron masses binds it by roughly 0.069 eV.", "At a charge of −1, its 3 nearest S (at first 2.29 Å away) move about 0.05 Å inwards, and its nearest Se (at first 2.43 Å away) moves about 0.15 Å inwards.", "These energies put the crystal 5 meV per atom above its competing phases of other formulas, which is within the functional's error, so it is taken as level with them, which narrows the chemical potentials' range or fixes them.", "With the Fermi level less than 1.19 eV below the conduction-band bottom its energy is below zero, so it would form until it had pushed the Fermi level back."]}, "run_times": {"this_property": ["Our DFT code, r²SCAN single point (8 atoms, 60 k-points): 6 s on 4 vCPUs (AMD EPYC).", "Our DFT code, HSE06 single point (8 atoms, 5×5×5 k-mesh): 72 s on 16 vCPUs (AMD EPYC).", "Our DFT code, r²SCAN single point with band energies (8 atoms, 128 k-points, bands at 4 k-points): 9 s on 4 vCPUs (AMD EPYC).", "Our DFT code, r²SCAN DFPT Γ-point phonons, permittivity and Born charges with their ground state (8 atoms, 128 k-points, 432-point k-mesh for the density and further k-points of its own for the field's response): 2.0 min on 16 vCPUs (AMD EPYC).", "pydefect, finite-size charge corrections, 5 runs: 2 s each on 4 vCPUs, summing to 10 s.", "Its runs, timed or not, include those on the perfect crystal, and any on an element, but not those behind its hull of competing phases."]}}